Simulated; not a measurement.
{"material": "amorphous Hf₈₀Al₂₀ oxide", "nominal_atomic_percent": {"Al": 6.9, "Hf": 27.59, "O": 65.52}, "how_its_cells_were_made": "The learned potential PET-MAD-S 1.6 cooled 6 melts of about 100 atoms (starting temperature 4100 to 4400 K) at 90 to 98 K/ps, with its pressure corrected to DFT's, to 45% of their starting temperature, and then to 300 K in a few ps. VASP, in r²SCAN+rVV10 without spin, then relaxed each glass's atoms and volume at 0 K. Springs kept the hot anions from pairing. So fast a quench leaves more disorder than a real glass has, and the composition may really crystallise or unmix.", "cell": "Number 1 of 6. One cell's values scatter about the glass's.", "atoms_in_the_cell": {"Al": 6, "Hf": 27, "O": 63}, "structure": {"method": "A learned potential's quench, last relaxed in r²SCAN+rVV10 by our DFT code.", "cubic_cell_side_angstrom": 10.479, "positions_angstrom": {"Al": [[7.96, 9.2, 5.03], [8.62, 6.55, 5.85], [0.08, 10.19, 6.71], [2.84, 5.79, 4.76], [3.56, 3.32, 5.3], [6.22, 7.43, 7.11]], "Hf": [[0.49, 1.6, 9.51], [8.93, 0.82, 2.29], [2.15, 4.46, 9.82], [4.37, 5.21, 2.11], [2.96, 0.56, 4.11], [0.6, 8.42, 4.21], [7.28, 6.36, 2.94], [3.86, 8.39, 2.19], [8.7, 4.63, 8.66], [6.16, 4.52, 5.52], [8.89, 3.68, 3.59], [3.49, 8.73, 6.34], [6.83, 9.06, 1.38], [3.74, 8.29, 9.54], [0.53, 3.26, 6.31], [1.38, 3.51, 2.42], [3.31, 1.64, 0.71], [8.96, 8.17, 8.61], [6.1, 0.99, 4.29], [5.18, 2.77, 8.88], [3.07, 1.09, 7.31], [5.89, 5.78, 9.82], [8.17, 1.69, 6.88], [1.07, 6.69, 7.14], [0.73, 9.28, 1.07], [9.99, 6.29, 0.96], [7.88, 0.61, 9.65]], "O": [[9.05, 3.65, 6.8], [1.87, 0.25, 0.14], [8.17, 7.55, 1.54], [1.3, 5.2, 1.28], [4.93, 9.22, 0.53], [4.66, 10.34, 3.09], [7.56, 9.12, 9.85], [1.76, 9.96, 5.61], [10.21, 8.03, 10.29], [7.32, 0.58, 1.09], [8.04, 5.12, 4.75], [9.76, 0.39, 0.32], [7.85, 6.44, 9.4], [0.39, 7.55, 2.38], [4.21, 6.57, 0.49], [9.68, 9.46, 5.26], [9.03, 2.25, 8.97], [0.25, 8.54, 7.54], [2.31, 9.31, 3.15], [2.31, 1.69, 2.59], [7.5, 9.93, 3.32], [3.18, 2.03, 9.15], [6.26, 5.29, 1.22], [9.0, 10.33, 8.01], [2.21, 2.14, 5.6], [8.9, 5.18, 2.31], [1.39, 2.77, 0.38], [5.19, 1.88, 0.18], [1.35, 5.99, 9.01], [10.0, 1.41, 6.06], [4.22, 4.98, 5.66], [9.79, 4.7, 10.21], [10.29, 6.85, 5.25], [7.66, 2.07, 3.39], [2.47, 8.3, 0.65], [2.8, 4.27, 3.75], [6.8, 2.66, 5.7], [2.24, 7.4, 5.33], [6.86, 5.8, 6.85], [1.7, 4.97, 6.11], [4.32, 2.71, 6.96], [4.52, 2.27, 4.21], [10.35, 10.02, 2.78], [4.2, 4.59, 9.24], [3.75, 9.85, 8.17], [1.16, 0.66, 7.89], [7.82, 7.53, 4.48], [9.51, 6.2, 7.51], [1.05, 3.34, 8.31], [9.94, 2.56, 2.2], [5.79, 7.74, 2.56], [4.22, 0.17, 5.74], [2.89, 7.53, 7.83], [7.83, 8.14, 6.84], [5.44, 7.46, 8.7], [3.45, 6.65, 3.21], [7.21, 0.16, 5.76], [5.17, 7.95, 5.86], [6.76, 4.06, 9.03], [3.41, 3.69, 1.23], [6.62, 1.38, 8.28], [0.24, 3.71, 4.27], [5.81, 4.99, 3.6]]}}, "density": {"method": "The volume that VASP's r²SCAN+rVV10 gave after the learned potential's quench.", "known_error": "It was 4% from the measured density (root mean square) in 45 oxide glasses and dense films.", "g_per_cm3": 8.64}, "thermal_conductivity": {"method": "Calculated by the harmonic theory of Allen and Feldman, in r²SCAN+rVV10 without spin, by our plane-wave PAW DFT code. That relaxed the cell's atoms again at its volume, to 0.003 eV/Å, and found its force constants by perturbation theory, at 500 eV and Γ. They were interpolated to 4×4×4 wavevectors, with the long-ranged forces of the Born charges. A mode's diffusivity sums its couplings to the others by the heat flux, and we gave that sum's delta function a Gaussian's standard deviation of 1.3 meV, which is four spacings of the lower half of the modes. The modes have Bose–Einstein statistics, and the structure is frozen at every temperature. Anharmonicity, the long free paths of sound waves, any electrons' heat and a film's interfaces are left out.", "known_error": "It usually reads low, and it failed its check on films. For about 55 bulk oxide glasses at room temperature, it gave a median 0.8 of the measured value, and 0.65 to 1.1 for eight in ten. About a quarter of those were measured as diffusivities, which we multiplied by our own heat capacities. For 19 oxide and nitride films the median was 0.8 too, but that range was 0.5 to 1.6, and it predicted the changes between one laboratory's films no better than assuming none. In–Zn and In–Ga–Zn oxides read 0.45 to 0.75, and no oxide of Hf or Zr could be checked. Other temperatures are nearly unchecked, and the cold values can be much lower still, as Si₃N₄'s was at 100 K.", "at_300_k_w_per_m_k": 0.826, "along_x_y_and_z_at_300_k_w_per_m_k": [0.804, 0.841, 0.832], "by_temperature_w_per_m_k": {"100 K": 0.378, "150 K": 0.534, "200 K": 0.66, "250 K": 0.755, "300 K": 0.826, "400 K": 0.915, "500 K": 0.966, "600 K": 0.996}}, "dielectric_response": {"method": "Perturbation theory in r²SCAN+rVV10 by our DFT code, on a shifted 2×2×2 mesh, with the ions' part from the harmonic modes at Γ. One soft mode can dominate that part in a cell.", "known_error": "These weren't themselves checked against measurements. In 356 oxide cells both constants were a median 2% above those of a method in VASP, whose static constant erred by about 25% against measured oxides. That one was 1.6 to 1.8 times too high for five of nine films with much La or Zr, and only 0.4 to 0.6 of the four highest measured constants, those of Nb₂O₅, SrTa₂O₆, LaLuO₃ and a bismuth borate.", "electronic_dielectric_constant": 4.15, "static_dielectric_constant": 17.3, "mean_born_charges_e": {"Al": 3.18, "Hf": 4.86, "O": -2.39}}, "run_times": ["r²SCAN+rVV10 relaxation, perturbation theory with a field and Allen–Feldman sums in our DFT code (96 atoms): 798 s on 16 vCPUs (AMD EPYC)."]}